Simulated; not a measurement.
{"material": "amorphous Ge₃₁Se₅₃Te₁₆", "nominal_atomic_percent": {"Ge": 31.0, "Se": 53.0, "Te": 16.0}, "how_its_cells_were_made": "A learned potential (a NEP) cooled 6 melts of about 100 atoms (starting temperature 1200 K) at 0.7 K/ps, under 0.3 GPa, and another, PET-MAD, annealed them. VASP, in r²SCAN+rVV10 without spin, then relaxed each glass's atoms and volume at 0 K. The melts were cooled under a load, which was chosen to bring six trial glasses near their measured densities. So fast a quench leaves more disorder than a real glass has, and the composition may really crystallise or unmix.", "cell": "Number 4 of 6. One cell's values scatter about the glass's.", "atoms_in_the_cell": {"Ge": 31, "Se": 53, "Te": 16}, "structure": {"method": "A learned potential's quench, last relaxed in r²SCAN+rVV10 by our DFT code.", "cubic_cell_side_angstrom": 14.698, "positions_angstrom": {"Ge": [[2.31, 2.01, 7.99], [3.59, 1.84, 13.74], [8.97, 8.36, 9.36], [3.29, 12.06, 3.98], [9.81, 3.29, 3.35], [7.27, 5.81, 4.79], [5.14, 0.43, 8.42], [12.53, 12.98, 11.72], [11.96, 14.23, 8.31], [3.96, 5.68, 4.95], [0.01, 10.29, 2.91], [6.49, 2.84, 11.6], [0.39, 0.99, 13.58], [11.67, 0.25, 14.19], [3.9, 11.55, 7.6], [9.99, 7.4, 13.9], [3.79, 11.06, 11.29], [11.95, 8.17, 1.74], [13.5, 2.81, 8.01], [1.8, 8.21, 12.78], [13.6, 10.0, 13.59], [1.83, 4.86, 0.24], [8.84, 0.74, 2.07], [5.08, 9.02, 5.01], [13.35, 2.85, 1.42], [10.23, 11.22, 7.62], [7.28, 10.49, 11.97], [8.96, 5.36, 10.93], [12.04, 10.7, 4.09], [10.96, 2.66, 10.16], [0.96, 5.19, 6.8]], "Se": [[0.89, 4.29, 12.86], [10.47, 14.11, 12.31], [8.58, 3.6, 12.47], [8.29, 10.02, 7.61], [2.36, 11.35, 9.4], [14.16, 7.76, 12.66], [11.15, 9.48, 14.54], [0.29, 1.21, 7.01], [6.94, 6.46, 10.44], [10.81, 6.52, 11.86], [2.55, 2.94, 11.84], [10.69, 8.84, 3.66], [13.34, 4.71, 6.62], [2.56, 14.43, 13.94], [12.1, 2.59, 14.05], [10.08, 4.7, 8.96], [7.2, 8.16, 4.37], [11.3, 1.79, 7.72], [5.47, 11.14, 3.98], [13.42, 3.22, 10.29], [13.69, 14.05, 9.89], [2.26, 10.54, 13.09], [3.51, 3.31, 0.89], [12.95, 11.74, 2.16], [2.21, 12.25, 6.07], [1.12, 7.51, 7.09], [14.32, 8.19, 1.86], [3.17, 0.61, 9.75], [5.93, 1.46, 13.47], [9.44, 9.87, 11.27], [5.59, 4.67, 3.55], [5.41, 9.36, 10.94], [7.29, 12.76, 11.39], [13.64, 13.53, 13.84], [9.58, 5.35, 4.45], [4.72, 9.33, 7.34], [12.78, 13.56, 6.16], [14.57, 4.91, 1.59], [14.06, 10.19, 5.2], [2.0, 4.33, 4.83], [9.95, 13.2, 8.95], [5.83, 12.91, 7.92], [12.18, 3.12, 3.5], [4.71, 6.09, 7.19], [12.81, 10.7, 11.37], [3.26, 7.79, 4.07], [10.93, 14.34, 1.65], [2.2, 10.76, 2.27], [8.72, 2.99, 1.27], [3.37, 14.18, 2.91], [8.93, 1.32, 4.4], [1.86, 4.19, 8.78], [12.3, 10.18, 7.94]], "Te": [[5.56, 0.39, 3.74], [4.36, 1.93, 6.4], [2.64, 7.39, 10.5], [7.07, 5.15, 7.23], [6.99, 13.75, 1.68], [0.02, 7.54, 9.44], [11.42, 7.78, 8.31], [7.29, 1.38, 9.58], [10.61, 12.6, 5.25], [7.12, 10.19, 14.56], [11.15, 5.87, 0.97], [4.91, 13.26, 12.18], [7.43, 7.51, 14.37], [0.26, 0.92, 1.6], [4.95, 4.88, 11.27], [2.92, 7.24, 0.24]]}}, "density": {"method": "The volume that VASP's r²SCAN+rVV10 gave after the learned potential's quench.", "known_error": "It was about 4% under the measured density in 32 chalcogenide glasses and films.", "g_per_cm3": 4.43}, "thermal_conductivity": {"method": "Calculated by the harmonic theory of Allen and Feldman, in r²SCAN+rVV10 without spin, by our plane-wave PAW DFT code. That relaxed the cell's atoms again at its volume, to 0.003 eV/Å, and found its force constants by perturbation theory, at 300 eV and Γ. They were interpolated to 4×4×4 wavevectors, with the long-ranged forces of the Born charges. A mode's diffusivity sums its couplings to the others by the heat flux, and we gave that sum's delta function a Gaussian's standard deviation of 0.38 meV, which is four spacings of the lower half of the modes. The modes have Bose–Einstein statistics, and the structure is frozen at every temperature. Anharmonicity, the long free paths of sound waves, any electrons' heat and a film's interfaces are left out.", "known_error": "It usually reads low, and it failed its check on changes. For about 35 chalcogenide glasses and films at room temperature, it gave a median of about 0.75 of the measured value, and 0.6 to 1.15 for eight in ten. Most bulk selenides read about 0.7, as did Ge₂Sb₂Te₅, the best-measured film, while one laboratory's films and two Te-rich glasses mostly read high. It followed the changes among bulk Ge–Ga–Se glasses, but among like tellurides it did worse than assuming none. Other temperatures are unchecked, and many such glasses soften or crystallise below 600 K.", "at_300_k_w_per_m_k": 0.139, "along_x_y_and_z_at_300_k_w_per_m_k": [0.146, 0.161, 0.11], "by_temperature_w_per_m_k": {"100 K": 0.124, "150 K": 0.132, "200 K": 0.136, "250 K": 0.138, "300 K": 0.139, "400 K": 0.14, "500 K": 0.141, "600 K": 0.141}}, "dielectric_response": {"method": "Perturbation theory in r²SCAN+rVV10 by our DFT code, on one shifted k-point, with the ions' part from the harmonic modes at Γ. One soft mode can dominate that part in a cell.", "known_error": "These weren't checked against measurements, and defect levels in a quenched cell's gap can inflate them. In 99 chalcogenide cells the electronic constant was a median 6% above that of a method in VASP, and the static one 9%.", "electronic_dielectric_constant": 7.5, "static_dielectric_constant": 10.9, "mean_born_charges_e": {"Ge": 2.34, "Se": -1.28, "Te": -0.3}}, "run_times": ["r²SCAN+rVV10 relaxation, perturbation theory with a field and Allen–Feldman sums in our DFT code (100 atoms): 1,189 s on 16 vCPUs (AMD EPYC)."]}